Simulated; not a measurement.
{"formula": "RbCaLaCl6", "space_group": "P-31c", "property": "effective masses", "method": {"name": "r²SCAN+rVV10 without spin–orbit coupling or phonons, as the bare bands' conductivity masses, averaged over each edge's carriers at 300 K", "program": "The DFT code and BoltzTraP2 26.3.1"}, "notes": ["A carrier's mass is the harmonic mean over directions.", "The distance to the next band is the least at one k-point, among the states within 0.1 eV of the edge.", "A density-of-states mass gives the effective density of states at 300 K, and can lie under the conductivity mass where a band isn't parabolic.", "Values are capped at 50 mₑ. A heavier mass is only rough, and the interpolation's noise can make it far too light.", "Coordinates of k are in the reciprocal axes of the conventional cell.", "The remaining notes are on the crystal's structure and ground state.", "The gap of a halide in r²SCAN+rVV10 is typically 25 to 35% too narrow, by our tests."], "caution": "Some of these results are doubtful; see the notes after them.", "structure": {"cell": {"a": 7.283, "c": 13.243}, "sites": [["Rb", "2b", 0, 0, 0], ["Ca", "2c", "1/3", "2/3", 0.25], ["La", "2d", "2/3", "1/3", 0.25], ["Cl", "12i", 0.0067, 0.3775, 0.1338]], "relaxed_in": "r²SCAN+rVV10", "starting_structure": "a calculated one from the Alexandria database"}, "values": {"electron_mass_mₑ": "over 50", "electron_masses_by_direction_mₑ": {"in the ab plane": "over 50", "along c": "over 50"}, "electron_density_of_states_mass_mₑ": 44, "effective_density_of_conduction_states_at_300_K_per_cm3": 7.3e+21, "conduction_bottom_at": "M", "distance_to_the_next_conduction_band_eV": 0.0, "hole_mass_mₑ": 8.8, "hole_masses_by_direction_mₑ": {"in the ab plane": 16, "along c": 4.6}, "hole_density_of_states_mass_mₑ": 17, "effective_density_of_valence_states_at_300_K_per_cm3": 1.8e+21, "valence_top_at": "near k = (0.28, 0, 0)", "distance_to_the_next_valence_band_eV": 0.0}, "ground_state": {"method": "r²SCAN+rVV10", "program": "dft", "energy_above_hull_meV_per_atom": 74, "magnetic_order": "none"}, "notes_on_the_results": {"notes": ["The conduction band comes within 0.02 eV of its bottom at a point near k = (0.28, 0, 0) too.", "Electrons, whose edge lies at M: 730 mₑ in the ab plane and 4900 along c, with a harmonic mean of 1000. Their band comes within 0.02 eV of that edge at a point near k = (0.28, 0, 0), where the gap counts as direct. Their density-of-states mass, with all bands and valleys, is 43.9 mₑ. Two bands meet at the edge, to within 5 meV.", "HSE06 puts a band edge in another valley, so the masses may differ from these.", "With spin–orbit coupling the conduction bottom is at Γ, so the electrons' masses may differ from these.", "The interpolation failed our checks on a uniform k-mesh of 144 points, so these masses are from one of 320, with any finer points near the band edges."], "on_the_method": {"known_error": "We have no test on bands as narrow as its electrons' and holes', whose masses depend strongly on the functional, and whose real carriers often hop as small polarons."}}, "run_times": {"this_property": ["r²SCAN+rVV10 single point with band energies, 11 runs (18 atoms, 32 k-points): from 7 s (bands at 21 k-points) to 40 s (bands at 320 k-points) on 16 vCPUs, summing to 4.3 min.", "r²SCAN+rVV10 single point with band energies, 2 runs (18 atoms, 32 k-points): 14 s (bands at 1 k-point) and 21 s (bands at 2 k-points) on 4 vCPUs.", "BoltzTraP2, band interpolation and Boltzmann transport (18 atoms, 29 bands, 131 irreducible k-points): 7 s on 4 vCPUs (AMD EPYC).", "BoltzTraP2, band interpolation and Boltzmann transport (18 atoms, 29 bands, 815 irreducible k-points): 72 s on 32 vCPUs (Intel Xeon).", "Together these used 1.8 vCPU-hours."]}}